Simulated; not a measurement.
{"formula": "AgCu2PS4", "space_group": "I-42m", "property": "point defect", "of": {"defect": "Ag vacancy"}, "method": {"name": "r²SCAN supercell at one k-point, searched from several starting structures in PBEsol, corrected for its size, and set against HSE06's band edges", "program": "VASP 6.6.1, with our DFT code for the band edges and the permittivity, and pydefect 0.10.1 for the correction"}, "notes": ["Charges from +1 to −1 were calculated, in a supercell of 48 atoms whose images lie 10.0 Å apart. There, at one mean-value k-point, away from Γ, VASP relaxed seven defect structures with PBEsol, and then, with r²SCAN, the best at each charge that the defect held. A relaxation stops, often at its first step in the second functional, once it is predicted to gain under 4 meV more in the first or 8 meV in the second, and that gain is counted. One that runs out of steps may have up to 50 meV left. The size correction (after Kumagai and Oba) uses a static permittivity of 9.8 to 10.0 by axis.", "The remaining notes are on the crystal's structure and ground state.", "r²SCAN puts Cu's and Ag's filled d levels too high, so such a compound's gap is typically 0.6 to 1.1 eV too narrow, and can close."], "caution": "Some of these results are doubtful; see the notes after them.", "values": {"host_band_gap_eV": 2.53, "stable_charges": [0, -1], "transition_levels": [{"charges": "0/-1", "above_valence_band_eV": 0.1, "below_conduction_band_eV": 2.43, "kind": "shallow acceptor"}], "formation_energy_with_fermi_level_at_valence_band_top_eV": {"0": 0.54, "-1": 0.64}, "formation_energy_with_fermi_level_in_mid_gap_eV": -0.63, "growth_for_these_energies": {"favours_the_defect": "most", "chemical_potentials_from_elements_at_0_K_eV": {"Ag": -0.42}, "in_equilibrium_with": ["solid Ag₃PS₄ from the Materials Project", "solid Cu₃PS₄ from the Materials Project", "solid Cu₂PS₄ from Alexandria"]}, "opposite_growth": {"chemical_potentials_from_elements_at_0_K_eV": {"Ag": 0.0}, "in_equilibrium_with": ["elemental Ag"], "adds_to_formation_energy_eV": 0.42}}, "structure": {"cell": {"a": 5.503, "c": 9.73}, "sites": [["Ag", "2a", 0, 0, 0], ["Cu", "4d", 0, 0.5, 0.25], ["P", "2b", 0, 0, 0.5], ["S", "8i", 0.2139, 0.2139, 0.3722]], "relaxed_in": "r²SCAN", "starting_structure": "a calculated one from the Alexandria database"}, "ground_state": {"method": "r²SCAN", "program": "our DFT code", "energy_above_hull_meV_per_atom": 0, "magnetic_order": "none"}, "notes_on_the_results": {"notes": ["Aligned by the mean electrostatic potential, HSE06's valence-band top lies 0.70 eV below r²SCAN's, and its conduction-band bottom 0.19 eV above r²SCAN's, whose gap is 1.64 eV with the supercell's settings. Unless it is said below, a deep level stays put while those edges move, so its depth changes by that edge's shift.", "The level (0/−1) is shallow: no deeper state of its hole was found by a search that began in PBEsol, and a hydrogen-like model with a calculated band mass of 0.76 free-electron masses binds it by roughly 0.1 eV.", "At a charge of −1, its 4 nearest S (at first 2.55 Å away) move about 0.15 Å inwards.", "With the Fermi level at the valence-band top, the formation energy is 2.46 eV at a charge of +1. By these runs that charge is never stable, and in a larger cell the defect may not keep it.", "With the Fermi level less than 1.89 eV below the conduction-band bottom its energy is below zero, so it would form until it had pushed the Fermi level back.", "HSE06 often makes so wide a gap too narrow, by a few tenths of an eV or, in the widest, by over 2 eV, so levels may lie further from one edge or both than is given, and one just inside the true gap may be missed. The edges' error also passes into the formation energies of charged states, and of those with a shallow or localised carrier.", "Another form of this crystal is 2 meV per atom lower, so this one may be unstable to a distortion that this supercell can't hold."], "on_the_method": {"known_error": "This sort of defect wasn't checked systematically, but donors' levels deeper than 0.1 eV were 0.4 eV from measured ones on average, and anion vacancies' 0.6 eV; formation energies were 0.5 eV off for Schottky and Frenkel pairs, nearly all in halides, and a like calculation of neutral oxygen vacancies was 0.8 eV off."}}, "run_times": {"this_property": ["Our DFT code, r²SCAN single point (8 atoms, 75 k-points): 4 s on 4 vCPUs (AMD EPYC).", "Our DFT code, HSE06 single point with band energies (8 atoms, 75 k-points, bands at 3 k-points): 39 s on 16 vCPUs (AMD EPYC).", "Our DFT code, r²SCAN single point with band energies (8 atoms, 147 k-points, bands at 4 k-points): 10 s on 4 vCPUs (AMD EPYC).", "Our DFT code, r²SCAN DFPT Γ-point phonons, permittivity and Born charges with their ground state (8 atoms, 5×5×5 k-mesh, further k-points of its own for the field's response): 34 s on 16 vCPUs (AMD EPYC).", "pydefect, finite-size charge corrections, 6 runs: 2 to 3 s each on 4 vCPUs (AMD EPYC), summing to 15 s.", "Its runs, timed or not, include those on the perfect crystal, and any on an element, but not those behind its hull of competing phases."]}}